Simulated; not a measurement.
{"material": "amorphous Y₀.₆B₀.₄O₁.₅ on 4H-SiC", "family": "amorphous insulators on GaN and silicon carbide", "design": {"channel": "4H-SiC", "host": "Y", "guest": "B", "share": 0.4, "nitrogen": 0}, "what": "one periodic stack of amorphous Y₀.₆B₀.₄O₁.₅ and 4H-SiC(0001), with two interfaces", "formula": "Y24B16C120H24O72Si120", "method": "Quenched from the melt with the learned potential PET-MAD, and partly relaxed in r²SCAN with the channel's inner planes held. The barriers use this stack's line-up, HSE06 edges for the channel, and dielectric-dependent PBE0 edges for the vibrating glass. The channel is two mirrored halves, whose backs are capped with hydrogen and face each other across a gap.", "check_against_measurements": {"summary": "Barriers for holes were compared with 18 photoemission values from three groups, mostly of simple oxides on GaN. A change of insulator within one group's values was 0.63 eV off, against 1.03 eV for predicting no change, but among the metal oxides alone it was hardly better than predicting no change. Barriers for electrons failed the same check (1.6 eV off, no better than no change), and oxynitrides, the interface's own dipole and the other properties are unchecked.", "properties": {"barrier for holes": {"bar": "missed, with an error in a change of 0.63 eV, where 0.5 was allowed and predicting no change gives 1.03", "least_change_taken_as_resolved": "0.65 eV"}}, "failed": {"barrier for electrons": "an error in a change of 1.63 eV, against a bar of 0.50 and 1.60 for predicting no change"}}, "known_limit": "Against 12 measured cases on GaN and SiC, ten of this method's conduction edges were within about 0.8 eV, as often high as low. MgO's was about 3 eV too low, and that of an oxide of Al and Ti 1.5 eV too high. So a change in the barrier for electrons between insulators was no better than predicting none.", "caveats": ["By our own rule, a cell is partly crystallised if its cations' strongest Bragg peak is over half a perfect crystal's. Glassy ones have 0.15 to 0.4 of it, and some lie between.", "The hybrid's gaps of these glasses can miss those of real films by about 2 eV either way. Silica's is 9.9 eV against a measured 8.9 (Afanas'ev and Stesmans, 2000), and MgO's barriers on GaN are 2.3 eV for holes and 0.1 for electrons, against a measured 1.2 and 2.8 (Supardan and colleagues, 2019)."], "quench_ps": 13.8, "partly_crystallised": false, "strongest_bragg_peak_of_the_cations": 0.309, "barriers_ev": {"electrons": 1.623, "holes": 2.059}, "r2scan_gap_at_one_k_point_ev": 2.372, "largest_force_left_ev_angstrom": 0.112, "structure_from_learned_potential": {"lattice_angstrom": [[9.228, 5.328, 0.0], [-9.228, 5.328, 0.0], [0.0, 0.0, 44.373]], "sites_fractional": [["Si", 0.0011, 0.5003, 0.6154], ["Si", 0.1635, 0.8327, 0.6188], ["Si", 0.9952, 0.9987, 0.6178], ["Si", 0.16, 0.3291, 0.6161], ["Si", 0.3255, 0.6629, 0.6154], ["Si", 0.3304, 0.1658, 0.6195], ["Si", 0.5012, 0.5044, 0.6187], ["Si", 0.6589, 0.834, 0.6187], ["Si", 0.4936, 0.9982, 0.6191], ["Si", 0.6634, 0.3344, 0.6193], ["Si", 0.8328, 0.6678, 0.6184], ["Si", 0.8289, 0.167, 0.6184], ["C", 0.1636, 0.668, 0.6021], ["C", 0.3298, 0.9997, 0.6043], ["C", 0.1638, 0.1642, 0.6037], ["C", 0.3305, 0.4978, 0.6037], ["C", 0.4934, 0.832, 0.6038], ["C", 0.4973, 0.3343, 0.6047], ["C", 0.6664, 0.67, 0.6039], ["C", 0.8288, 0.9992, 0.6043], ["C", 0.6608, 0.1658, 0.6044], ["C", 0.8317, 0.4994, 0.6043], ["C", 0.9983, 0.8337, 0.6039], ["C", 0.9961, 0.3321, 0.6025], ["Si", 0.1662, 0.6675, 0.5602], ["Si", 0.3329, 0.0002, 0.5615], ["Si", 0.1664, 0.1658, 0.561], ["Si", 0.3332, 0.4994, 0.5608], ["Si", 0.4991, 0.8336, 0.561], ["Si", 0.4995, 0.3332, 0.5616], ["Si", 0.6669, 0.6675, 0.5613], ["Si", 0.8324, 0.9995, 0.5613], ["Si", 0.6652, 0.1665, 0.5615], ["Si", 0.8326, 0.4996, 0.5612], ["Si", 0.9998, 0.8335, 0.5612], ["Si", 0.9989, 0.3328, 0.5604], ["C", 0.1667, 0.5, 0.5468], ["C", 0.3333, 0.8333, 0.5468], ["C", 0.1667, 1.0, 0.5468], ["C", 0.3333, 0.3333, 0.5468], ["C", 0.5, 0.6667, 0.5468], ["C", 0.5, 0.1667, 0.5468], ["C", 0.6667, 0.5, 0.5468], ["C", 0.8333, 0.8333, 0.5468], ["C", 0.6667, 1.0, 0.5468], ["C", 0.8333, 0.3333, 0.5468], ["C", 0.0, 0.6667, 0.5468], ["C", 0.0, 0.1667, 0.5468], ["Si", 0.1667, 0.5, 0.5041], ["Si", 0.3333, 0.8333, 0.5041], ["Si", 0.1667, 1.0, 0.5041], ["Si", 0.3333, 0.3333, 0.5041], ["Si", 0.5, 0.6667, 0.5041], ["Si", 0.5, 0.1667, 0.5041], ["Si", 0.6667, 0.5, 0.5041], ["Si", 0.8333, 0.8333, 0.5041], ["Si", 0.6667, 1.0, 0.5041], ["Si", 0.8333, 0.3333, 0.5041], ["Si", 0.0, 0.6667, 0.5041], ["Si", 0.0, 0.1667, 0.5041], ["C", 0.1667, 0.6667, 0.4899], ["C", 0.3333, 0.0, 0.4899], ["C", 0.1667, 0.1667, 0.4899], ["C", 0.3333, 0.5, 0.4899], ["C", 0.5, 0.8333, 0.4899], ["C", 0.5, 0.3333, 0.4899], ["C", 0.6667, 0.6667, 0.4899], ["C", 0.8333, 0.0, 0.4899], ["C", 0.6667, 0.1667, 0.4899], ["C", 0.8333, 0.5, 0.4899], ["C", 0.0, 0.8333, 0.4899], ["C", 0.0, 0.3333, 0.4899], ["Si", 0.1667, 0.6667, 0.4473], ["Si", 0.3333, 0.0, 0.4473], ["Si", 0.1667, 0.1667, 0.4473], ["Si", 0.3333, 0.5, 0.4473], ["Si", 0.5, 0.8333, 0.4473], ["Si", 0.5, 0.3333, 0.4473], ["Si", 0.6667, 0.6667, 0.4473], ["Si", 0.8333, 0.0, 0.4473], ["Si", 0.6667, 0.1667, 0.4473], ["Si", 0.8333, 0.5, 0.4473], ["Si", 0.0, 0.8333, 0.4473], ["Si", 0.0, 0.3333, 0.4473], ["C", 1.0, 0.5, 0.4333], ["C", 0.1667, 0.8333, 0.4333], ["C", 0.0, 0.0, 0.4333], ["C", 0.1667, 0.3333, 0.4333], ["C", 0.3333, 0.6667, 0.4333], ["C", 0.3333, 0.1667, 0.4333], ["C", 0.5, 0.5, 0.4333], ["C", 0.6667, 0.8333, 0.4333], ["C", 0.5, 1.0, 0.4333], ["C", 0.6667, 0.3333, 0.4333], ["C", 0.8333, 0.6667, 0.4333], ["C", 0.8333, 0.1667, 0.4333], ["Si", 1.0, 0.5, 0.3906], ["Si", 0.1667, 0.8333, 0.3906], ["Si", 0.0, 0.0, 0.3906], ["Si", 0.1667, 0.3333, 0.3906], ["Si", 0.3333, 0.6667, 0.3906], ["Si", 0.3333, 0.1667, 0.3906], ["Si", 0.5, 0.5, 0.3906], ["Si", 0.6667, 0.8333, 0.3906], ["Si", 0.5, 1.0, 0.3906], ["Si", 0.6667, 0.3333, 0.3906], ["Si", 0.8333, 0.6667, 0.3906], ["Si", 0.8333, 0.1667, 0.3906], ["C", 0.1667, 0.6667, 0.3764], ["C", 0.3333, 0.0, 0.3764], ["C", 0.1667, 0.1667, 0.3764], ["C", 0.3333, 0.5, 0.3764], ["C", 0.5, 0.8333, 0.3764], ["C", 0.5, 0.3333, 0.3764], ["C", 0.6667, 0.6667, 0.3764], ["C", 0.8333, 0.0, 0.3764], ["C", 0.6667, 0.1667, 0.3764], ["C", 0.8333, 0.5, 0.3764], ["C", 0.0, 0.8333, 0.3764], ["C", 0.0, 0.3333, 0.3764], ["H", 0.1667, 0.6667, 0.3523], ["H", 0.3333, 0.0, 0.3523], ["H", 0.1667, 0.1667, 0.3523], ["H", 0.3333, 0.5, 0.3523], ["H", 0.5, 0.8333, 0.3523], ["H", 0.5, 0.3333, 0.3523], ["H", 0.6667, 0.6667, 0.3523], ["H", 0.8333, 0.0, 0.3523], ["H", 0.6667, 0.1667, 0.3523], ["H", 0.8333, 0.5, 0.3523], ["H", 0.0, 0.8333, 0.3523], ["H", 0.0, 0.3333, 0.3523], ["Si", 0.0055, 0.5001, 0.0013], ["Si", 0.1741, 0.8364, 0.9972], ["Si", 0.0059, 0.004, 0.9974], ["Si", 0.1666, 0.3386, 0.002], ["Si", 0.3433, 0.6713, 0.0011], ["Si", 0.3394, 0.1708, 0.0001], ["Si", 0.5054, 0.5061, 0.0005], ["Si", 0.669, 0.8317, 0.0023], ["Si", 0.5056, 0.0023, 0.9999], ["Si", 0.6681, 0.3339, 0.9993], ["Si", 0.8426, 0.6707, 0.9994], ["Si", 0.8354, 0.1681, 0.9999], ["C", 0.1733, 0.6699, 0.0131], ["C", 0.3375, 0.0021, 0.0134], ["C", 0.1699, 0.1711, 0.013], ["C", 0.337, 0.5023, 0.0146], ["C", 0.5047, 0.8365, 0.0154], ["C", 0.5039, 0.3385, 0.014], ["C", 0.673, 0.6675, 0.0148], ["C", 0.8373, 0.0003, 0.0133], ["C", 0.6694, 0.169, 0.0142], ["C", 0.8379, 0.5011, 0.0133], ["C", 0.0079, 0.8385, 0.0128], ["C", 0.0008, 0.3336, 0.0155], ["Si", 0.168, 0.6679, 0.0564], ["Si", 0.3337, 0.0, 0.0562], ["Si", 0.1668, 0.1669, 0.0564], ["Si", 0.334, 0.5003, 0.0573], ["Si", 0.5005, 0.8342, 0.0574], ["Si", 0.5007, 0.3344, 0.0567], ["Si", 0.6681, 0.6666, 0.0571], ["Si", 0.8343, 0.9999, 0.0564], ["Si", 0.6669, 0.1671, 0.0566], ["Si", 0.8339, 0.5, 0.0564], ["Si", 0.0017, 0.8346, 0.0559], ["Si", 0.9996, 0.3331, 0.0575], ["C", 0.1667, 0.5, 0.0708], ["C", 0.3333, 0.8333, 0.0708], ["C", 0.1667, 1.0, 0.0708], ["C", 0.3333, 0.3333, 0.0708], ["C", 0.5, 0.6667, 0.0708], ["C", 0.5, 0.1667, 0.0708], ["C", 0.6667, 0.5, 0.0708], ["C", 0.8333, 0.8333, 0.0708], ["C", 0.6667, 1.0, 0.0708], ["C", 0.8333, 0.3333, 0.0708], ["C", 0.0, 0.6667, 0.0708], ["C", 0.0, 0.1667, 0.0708], ["Si", 0.1667, 0.5, 0.1135], ["Si", 0.3333, 0.8333, 0.1135], ["Si", 0.1667, 1.0, 0.1135], ["Si", 0.3333, 0.3333, 0.1135], ["Si", 0.5, 0.6667, 0.1135], ["Si", 0.5, 0.1667, 0.1135], ["Si", 0.6667, 0.5, 0.1135], ["Si", 0.8333, 0.8333, 0.1135], ["Si", 0.6667, 1.0, 0.1135], ["Si", 0.8333, 0.3333, 0.1135], ["Si", 0.0, 0.6667, 0.1135], ["Si", 0.0, 0.1667, 0.1135], ["C", 0.1667, 0.6667, 0.1277], ["C", 0.3333, 0.0, 0.1277], ["C", 0.1667, 0.1667, 0.1277], ["C", 0.3333, 0.5, 0.1277], ["C", 0.5, 0.8333, 0.1277], ["C", 0.5, 0.3333, 0.1277], ["C", 0.6667, 0.6667, 0.1277], ["C", 0.8333, 0.0, 0.1277], ["C", 0.6667, 0.1667, 0.1277], ["C", 0.8333, 0.5, 0.1277], ["C", 0.0, 0.8333, 0.1277], ["C", 0.0, 0.3333, 0.1277], ["Si", 0.1667, 0.6667, 0.1702], ["Si", 0.3333, 0.0, 0.1702], ["Si", 0.1667, 0.1667, 0.1702], ["Si", 0.3333, 0.5, 0.1702], ["Si", 0.5, 0.8333, 0.1702], ["Si", 0.5, 0.3333, 0.1702], ["Si", 0.6667, 0.6667, 0.1702], ["Si", 0.8333, 0.0, 0.1702], ["Si", 0.6667, 0.1667, 0.1702], ["Si", 0.8333, 0.5, 0.1702], ["Si", 0.0, 0.8333, 0.1702], ["Si", 0.0, 0.3333, 0.1702], ["C", 1.0, 0.5, 0.1843], ["C", 0.1667, 0.8333, 0.1843], ["C", 0.0, 0.0, 0.1843], ["C", 0.1667, 0.3333, 0.1843], ["C", 0.3333, 0.6667, 0.1843], ["C", 0.3333, 0.1667, 0.1843], ["C", 0.5, 0.5, 0.1843], ["C", 0.6667, 0.8333, 0.1843], ["C", 0.5, 1.0, 0.1843], ["C", 0.6667, 0.3333, 0.1843], ["C", 0.8333, 0.6667, 0.1843], ["C", 0.8333, 0.1667, 0.1843], ["Si", 1.0, 0.5, 0.227], ["Si", 0.1667, 0.8333, 0.227], ["Si", 0.0, 0.0, 0.227], ["Si", 0.1667, 0.3333, 0.227], ["Si", 0.3333, 0.6667, 0.227], ["Si", 0.3333, 0.1667, 0.227], ["Si", 0.5, 0.5, 0.227], ["Si", 0.6667, 0.8333, 0.227], ["Si", 0.5, 1.0, 0.227], ["Si", 0.6667, 0.3333, 0.227], ["Si", 0.8333, 0.6667, 0.227], ["Si", 0.8333, 0.1667, 0.227], ["C", 0.1667, 0.6667, 0.2412], ["C", 0.3333, 0.0, 0.2412], ["C", 0.1667, 0.1667, 0.2412], ["C", 0.3333, 0.5, 0.2412], ["C", 0.5, 0.8333, 0.2412], ["C", 0.5, 0.3333, 0.2412], ["C", 0.6667, 0.6667, 0.2412], ["C", 0.8333, 0.0, 0.2412], ["C", 0.6667, 0.1667, 0.2412], ["C", 0.8333, 0.5, 0.2412], ["C", 0.0, 0.8333, 0.2412], ["C", 0.0, 0.3333, 0.2412], ["H", 0.1667, 0.6667, 0.2653], ["H", 0.3333, 0.0, 0.2653], ["H", 0.1667, 0.1667, 0.2653], ["H", 0.3333, 0.5, 0.2653], ["H", 0.5, 0.8333, 0.2653], ["H", 0.5, 0.3333, 0.2653], ["H", 0.6667, 0.6667, 0.2653], ["H", 0.8333, 0.0, 0.2653], ["H", 0.6667, 0.1667, 0.2653], ["H", 0.8333, 0.5, 0.2653], ["H", 0.0, 0.8333, 0.2653], ["H", 0.0, 0.3333, 0.2653], ["O", 0.1889, 0.8414, 0.8354], ["Y", 0.2316, 0.235, 0.9311], ["Y", 0.0535, 0.6195, 0.864], ["O", 0.3279, 0.1629, 0.6564], ["Y", 0.6966, 0.5057, 0.9306], ["O", 0.2501, 0.375, 0.8917], ["O", 0.8517, 0.6719, 0.9628], ["B", 0.6471, 0.1892, 0.7947], ["O", 0.4864, 0.9909, 0.6566], ["O", 0.1733, 0.0467, 0.7364], ["O", 0.0242, 0.727, 0.7247], ["O", 0.4678, 0.1649, 0.7124], ["B", 0.2368, 0.231, 0.8031], ["Y", 0.9038, 0.5633, 0.6919], ["Y", 0.6893, 0.1264, 0.8637], ["O", 0.9392, 0.9171, 0.8003], ["O", 0.5549, 0.5801, 0.809], ["Y", 0.2039, 0.0268, 0.8598], ["O", 0.3396, 0.2426, 0.7822], ["O", 0.029, 0.5145, 0.653], ["O", 0.9706, 0.4335, 0.7583], ["O", 0.0191, 0.0145, 0.9604], ["Y", 0.88, 0.0814, 0.7967], ["Y", 0.3165, 0.7684, 0.9206], ["O", 0.8729, 0.6006, 0.8396], ["O", 0.7479, 0.7244, 0.9122], ["O", 0.7149, 0.2538, 0.907], ["B", 0.8664, 0.9936, 0.8683], ["O", 0.6637, 0.3408, 0.6566], ["O", 0.6615, 0.9968, 0.7155], ["O", 0.1638, 0.5973, 0.6976], ["B", 0.5116, 0.6734, 0.9528], ["O", 0.7879, 0.9441, 0.7551], ["O", 0.5508, 0.4087, 0.8598], ["O", 0.6971, 0.5327, 0.7109], ["Y", 0.6704, 0.1691, 0.6848], ["O", 0.5943, 0.6933, 0.8696], ["O", 0.1172, 0.6314, 0.806], ["O", 0.2047, 0.0539, 0.9086], ["O", 0.1156, 0.2336, 0.7916], ["B", 0.404, 0.5526, 0.7322], ["O", 0.2663, 0.3308, 0.6959], ["O", 0.5111, 0.6913, 0.9203], ["O", 0.8964, 0.9005, 0.7029], ["O", 0.0273, 0.4927, 0.9643], ["O", 0.7905, 0.9947, 0.8426], ["B", 0.6235, 0.7048, 0.8992], ["B", 0.8319, 0.3766, 0.8944], ["O", 0.3751, 0.6721, 0.9638], ["B", 0.173, 0.7805, 0.8075], ["O", 0.653, 0.3313, 0.9628], ["B", 0.2189, 0.4807, 0.8948], ["Y", 0.1699, 0.6653, 0.7473], ["O", 0.2857, 0.5348, 0.747], ["O", 0.1624, 0.8248, 0.6555], ["O", 0.5149, 0.52, 0.6551], ["Y", 0.8767, 0.4789, 0.8004], ["Y", 0.7052, 0.9987, 0.9337], ["O", 0.8759, 0.5141, 0.9043], ["B", 0.1454, 0.2686, 0.6796], ["B", 0.9637, 0.0146, 0.6841], ["O", 0.4602, 0.1579, 0.8732], ["Y", 0.4439, 0.8111, 0.69], ["O", 0.8382, 0.167, 0.9638], ["B", 0.1067, 0.4449, 0.9499], ["B", 0.4973, 0.3002, 0.8793], ["O", 0.6415, 0.8062, 0.9651], ["Y", 0.5905, 0.4748, 0.771], ["Y", 0.9551, 0.8506, 0.7534], ["O", 0.5431, 0.053, 0.7896], ["O", 0.1574, 0.3598, 0.9636], ["Y", 0.695, 0.7085, 0.6857], ["O", 0.5153, 0.9619, 0.9044], ["O", 0.5122, 0.997, 0.9631], ["O", 0.4347, 0.4399, 0.7365], ["O", 0.0274, 0.1553, 0.6955], ["O", 0.8365, 0.6664, 0.6551], ["O", 0.6356, 0.831, 0.6553], ["Y", 0.384, 0.0598, 0.758], ["O", 0.8162, 0.6312, 0.7798], ["O", 0.2577, 0.5912, 0.875], ["Y", 0.784, 0.7335, 0.8276], ["O", 0.5109, 0.5394, 0.9628], ["O", 0.6487, 0.3084, 0.7812], ["O", 0.348, 0.179, 0.9636], ["O", 0.4794, 0.3306, 0.9101], ["Y", 0.4879, 0.3563, 0.689], ["Y", 0.4834, 0.1358, 0.9278], ["O", 0.2561, 0.2294, 0.8335], ["O", 0.1365, 0.3176, 0.6524], ["O", 0.8393, 0.344, 0.7127], ["O", 0.8484, 0.181, 0.749], ["O", 0.8938, 0.3547, 0.8693], ["O", 0.1455, 0.7846, 0.8981], ["O", 0.8247, 0.1707, 0.6543], ["O", 0.4979, 0.6674, 0.7148], ["O", 0.7635, 0.2229, 0.8144], ["O", 0.9946, 0.9962, 0.6549], ["B", 0.1628, 0.5838, 0.6679], ["O", 0.2042, 0.8539, 0.7806], ["Y", 0.2401, 0.9802, 0.6924], ["Y", 0.4159, 0.4943, 0.8476], ["Y", 0.1993, 0.2653, 0.7434], ["O", 0.336, 0.8759, 0.7231], ["O", 0.2976, 0.6468, 0.653], ["O", 0.9584, 0.9392, 0.8684], ["Y", 0.0149, 0.8456, 0.9275], ["B", 0.7592, 0.0316, 0.7378], ["B", 0.8856, 0.3233, 0.7394], ["O", 0.1814, 0.8315, 0.9602], ["O", 0.8328, 0.0506, 0.8931], ["O", 0.1505, 0.4968, 0.9211]]}, "structure_after_r2scan": {"lattice_angstrom": [[9.228, 5.328, 0.0], [-9.228, 5.328, 0.0], [0.0, 0.0, 44.373]], "sites_fractional": [["Si", 0.002, 0.5004, 0.6151], ["Si", 0.1642, 0.8328, 0.6185], ["Si", 0.9962, 0.9991, 0.6176], ["Si", 0.1612, 0.3296, 0.616], ["Si", 0.3262, 0.6627, 0.615], ["Si", 0.3313, 0.1665, 0.6191], ["Si", 0.502, 0.5042, 0.6184], ["Si", 0.6597, 0.8338, 0.6184], ["Si", 0.4941, 0.9982, 0.619], ["Si", 0.6646, 0.3346, 0.6191], ["Si", 0.8337, 0.6679, 0.6181], ["Si", 0.8302, 0.1668, 0.6182], ["C", 0.1643, 0.6681, 0.6019], ["C", 0.3306, 0.0001, 0.6043], ["C", 0.1645, 0.1647, 0.6037], ["C", 0.3314, 0.4978, 0.6036], ["C", 0.494, 0.8321, 0.6037], ["C", 0.4983, 0.3345, 0.6046], ["C", 0.6671, 0.6699, 0.6038], ["C", 0.8296, 0.9992, 0.6042], ["C", 0.662, 0.1659, 0.6045], ["C", 0.8327, 0.4996, 0.6042], ["C", 0.999, 0.8341, 0.6038], ["C", 0.9972, 0.3323, 0.6025], ["Si", 0.1663, 0.6675, 0.5601], ["Si", 0.333, 0.0002, 0.5615], ["Si", 0.1665, 0.1659, 0.561], ["Si", 0.3333, 0.4993, 0.5608], ["Si", 0.499, 0.8335, 0.561], ["Si", 0.4997, 0.3332, 0.5616], ["Si", 0.6671, 0.6676, 0.5613], ["Si", 0.8325, 0.9994, 0.5613], ["Si", 0.6652, 0.1664, 0.5616], ["Si", 0.8328, 0.4996, 0.5612], ["Si", 0.9999, 0.8335, 0.5612], ["Si", 0.999, 0.3327, 0.5605], ["C", 0.1667, 0.5, 0.5468], ["C", 0.3333, 0.8333, 0.5468], ["C", 0.1667, 1.0, 0.5468], ["C", 0.3333, 0.3333, 0.5468], ["C", 0.5, 0.6667, 0.5468], ["C", 0.5, 0.1667, 0.5468], ["C", 0.6667, 0.5, 0.5468], ["C", 0.8333, 0.8333, 0.5468], ["C", 0.6667, 1.0, 0.5468], ["C", 0.8333, 0.3333, 0.5468], ["C", 0.0, 0.6667, 0.5468], ["C", 0.0, 0.1667, 0.5468], ["Si", 0.1667, 0.5, 0.5041], ["Si", 0.3333, 0.8333, 0.5041], ["Si", 0.1667, 1.0, 0.5041], ["Si", 0.3333, 0.3333, 0.5041], ["Si", 0.5, 0.6667, 0.5041], ["Si", 0.5, 0.1667, 0.5041], ["Si", 0.6667, 0.5, 0.5041], ["Si", 0.8333, 0.8333, 0.5041], ["Si", 0.6667, 1.0, 0.5041], ["Si", 0.8333, 0.3333, 0.5041], ["Si", 0.0, 0.6667, 0.5041], ["Si", 0.0, 0.1667, 0.5041], ["C", 0.1667, 0.6667, 0.4899], ["C", 0.3333, 0.0, 0.4899], ["C", 0.1667, 0.1667, 0.4899], ["C", 0.3333, 0.5, 0.4899], ["C", 0.5, 0.8333, 0.4899], ["C", 0.5, 0.3333, 0.4899], ["C", 0.6667, 0.6667, 0.4899], ["C", 0.8333, 0.0, 0.4899], ["C", 0.6667, 0.1667, 0.4899], ["C", 0.8333, 0.5, 0.4899], ["C", 0.0, 0.8333, 0.4899], ["C", 0.0, 0.3333, 0.4899], ["Si", 0.1667, 0.6667, 0.4473], ["Si", 0.3333, 0.0, 0.4473], ["Si", 0.1667, 0.1667, 0.4473], ["Si", 0.3333, 0.5, 0.4473], ["Si", 0.5, 0.8333, 0.4473], ["Si", 0.5, 0.3333, 0.4473], ["Si", 0.6667, 0.6667, 0.4473], ["Si", 0.8333, 0.0, 0.4473], ["Si", 0.6667, 0.1667, 0.4473], ["Si", 0.8333, 0.5, 0.4473], ["Si", 0.0, 0.8333, 0.4473], ["Si", 0.0, 0.3333, 0.4473], ["C", 1.0, 0.5, 0.4333], ["C", 0.1667, 0.8333, 0.4333], ["C", 0.0, 0.0, 0.4333], ["C", 0.1667, 0.3333, 0.4333], ["C", 0.3333, 0.6667, 0.4333], ["C", 0.3333, 0.1667, 0.4333], ["C", 0.5, 0.5, 0.4333], ["C", 0.6667, 0.8333, 0.4333], ["C", 0.5, 1.0, 0.4333], ["C", 0.6667, 0.3333, 0.4333], ["C", 0.8333, 0.6667, 0.4333], ["C", 0.8333, 0.1667, 0.4333], ["Si", 1.0, 0.5, 0.3906], ["Si", 0.1667, 0.8333, 0.3906], ["Si", 0.0, 0.0, 0.3906], ["Si", 0.1667, 0.3333, 0.3906], ["Si", 0.3333, 0.6667, 0.3906], ["Si", 0.3333, 0.1667, 0.3906], ["Si", 0.5, 0.5, 0.3906], ["Si", 0.6667, 0.8333, 0.3906], ["Si", 0.5, 1.0, 0.3906], ["Si", 0.6667, 0.3333, 0.3906], ["Si", 0.8333, 0.6667, 0.3906], ["Si", 0.8333, 0.1667, 0.3906], ["C", 0.1667, 0.6667, 0.3764], ["C", 0.3333, 0.0, 0.3764], ["C", 0.1667, 0.1667, 0.3764], ["C", 0.3333, 0.5, 0.3764], ["C", 0.5, 0.8333, 0.3764], ["C", 0.5, 0.3333, 0.3764], ["C", 0.6667, 0.6667, 0.3764], ["C", 0.8333, 0.0, 0.3764], ["C", 0.6667, 0.1667, 0.3764], ["C", 0.8333, 0.5, 0.3764], ["C", 0.0, 0.8333, 0.3764], ["C", 0.0, 0.3333, 0.3764], ["H", 0.1667, 0.6667, 0.3523], ["H", 0.3333, 0.0, 0.3523], ["H", 0.1667, 0.1667, 0.3523], ["H", 0.3333, 0.5, 0.3523], ["H", 0.5, 0.8333, 0.3523], ["H", 0.5, 0.3333, 0.3523], ["H", 0.6667, 0.6667, 0.3523], ["H", 0.8333, 0.0, 0.3523], ["H", 0.6667, 0.1667, 0.3523], ["H", 0.8333, 0.5, 0.3523], ["H", 0.0, 0.8333, 0.3523], ["H", 0.0, 0.3333, 0.3523], ["Si", 0.0051, 0.4982, 0.0003], ["Si", 0.1712, 0.8329, 0.998], ["Si", 0.9988, 0.9981, 0.9971], ["Si", 0.1647, 0.3359, 0.0008], ["Si", 0.3405, 0.6677, 0.0016], ["Si", 0.3389, 0.1654, 0.9997], ["Si", 0.5036, 0.5034, 0.0005], ["Si", 0.6645, 0.8284, 0.0025], ["Si", 0.4974, 0.9955, 0.0002], ["Si", 0.6694, 0.3364, 0.0], ["Si", 0.8401, 0.6682, 0.9992], ["Si", 0.8295, 0.1646, 0.999], ["C", 0.1711, 0.6667, 0.0134], ["C", 0.3334, 0.9981, 0.0144], ["C", 0.1677, 0.1675, 0.0115], ["C", 0.3344, 0.4985, 0.0145], ["C", 0.5016, 0.8333, 0.0158], ["C", 0.502, 0.336, 0.0139], ["C", 0.6711, 0.6654, 0.0148], ["C", 0.8332, 0.9983, 0.0131], ["C", 0.6647, 0.1661, 0.0135], ["C", 0.8389, 0.5009, 0.0135], ["C", 0.0047, 0.8355, 0.0128], ["C", 0.9979, 0.33, 0.0145], ["Si", 0.1676, 0.6672, 0.0565], ["Si", 0.333, 0.9994, 0.0566], ["Si", 0.1665, 0.1665, 0.0558], ["Si", 0.3334, 0.4994, 0.0571], ["Si", 0.5, 0.8337, 0.0576], ["Si", 0.5003, 0.334, 0.0566], ["Si", 0.6678, 0.6661, 0.057], ["Si", 0.8334, 0.9996, 0.0563], ["Si", 0.6661, 0.1664, 0.0564], ["Si", 0.8346, 0.5002, 0.0564], ["Si", 0.0011, 0.8341, 0.0559], ["Si", 0.999, 0.3324, 0.0569], ["C", 0.1667, 0.5, 0.0708], ["C", 0.3333, 0.8333, 0.0708], ["C", 0.1667, 1.0, 0.0708], ["C", 0.3333, 0.3333, 0.0708], ["C", 0.5, 0.6667, 0.0708], ["C", 0.5, 0.1667, 0.0708], ["C", 0.6667, 0.5, 0.0708], ["C", 0.8333, 0.8333, 0.0708], ["C", 0.6667, 1.0, 0.0708], ["C", 0.8333, 0.3333, 0.0708], ["C", 0.0, 0.6667, 0.0708], ["C", 0.0, 0.1667, 0.0708], ["Si", 0.1667, 0.5, 0.1135], ["Si", 0.3333, 0.8333, 0.1135], ["Si", 0.1667, 1.0, 0.1135], ["Si", 0.3333, 0.3333, 0.1135], ["Si", 0.5, 0.6667, 0.1135], ["Si", 0.5, 0.1667, 0.1135], ["Si", 0.6667, 0.5, 0.1135], ["Si", 0.8333, 0.8333, 0.1135], ["Si", 0.6667, 1.0, 0.1135], ["Si", 0.8333, 0.3333, 0.1135], ["Si", 0.0, 0.6667, 0.1135], ["Si", 0.0, 0.1667, 0.1135], ["C", 0.1667, 0.6667, 0.1277], ["C", 0.3333, 0.0, 0.1277], ["C", 0.1667, 0.1667, 0.1277], ["C", 0.3333, 0.5, 0.1277], ["C", 0.5, 0.8333, 0.1277], ["C", 0.5, 0.3333, 0.1277], ["C", 0.6667, 0.6667, 0.1277], ["C", 0.8333, 0.0, 0.1277], ["C", 0.6667, 0.1667, 0.1277], ["C", 0.8333, 0.5, 0.1277], ["C", 0.0, 0.8333, 0.1277], ["C", 0.0, 0.3333, 0.1277], ["Si", 0.1667, 0.6667, 0.1702], ["Si", 0.3333, 0.0, 0.1702], ["Si", 0.1667, 0.1667, 0.1702], ["Si", 0.3333, 0.5, 0.1702], ["Si", 0.5, 0.8333, 0.1702], ["Si", 0.5, 0.3333, 0.1702], ["Si", 0.6667, 0.6667, 0.1702], ["Si", 0.8333, 0.0, 0.1702], ["Si", 0.6667, 0.1667, 0.1702], ["Si", 0.8333, 0.5, 0.1702], ["Si", 0.0, 0.8333, 0.1702], ["Si", 0.0, 0.3333, 0.1702], ["C", 1.0, 0.5, 0.1843], ["C", 0.1667, 0.8333, 0.1843], ["C", 0.0, 0.0, 0.1843], ["C", 0.1667, 0.3333, 0.1843], ["C", 0.3333, 0.6667, 0.1843], ["C", 0.3333, 0.1667, 0.1843], ["C", 0.5, 0.5, 0.1843], ["C", 0.6667, 0.8333, 0.1843], ["C", 0.5, 1.0, 0.1843], ["C", 0.6667, 0.3333, 0.1843], ["C", 0.8333, 0.6667, 0.1843], ["C", 0.8333, 0.1667, 0.1843], ["Si", 1.0, 0.5, 0.227], ["Si", 0.1667, 0.8333, 0.227], ["Si", 0.0, 0.0, 0.227], ["Si", 0.1667, 0.3333, 0.227], ["Si", 0.3333, 0.6667, 0.227], ["Si", 0.3333, 0.1667, 0.227], ["Si", 0.5, 0.5, 0.227], ["Si", 0.6667, 0.8333, 0.227], ["Si", 0.5, 1.0, 0.227], ["Si", 0.6667, 0.3333, 0.227], ["Si", 0.8333, 0.6667, 0.227], ["Si", 0.8333, 0.1667, 0.227], ["C", 0.1667, 0.6667, 0.2412], ["C", 0.3333, 0.0, 0.2412], ["C", 0.1667, 0.1667, 0.2412], ["C", 0.3333, 0.5, 0.2412], ["C", 0.5, 0.8333, 0.2412], ["C", 0.5, 0.3333, 0.2412], ["C", 0.6667, 0.6667, 0.2412], ["C", 0.8333, 0.0, 0.2412], ["C", 0.6667, 0.1667, 0.2412], ["C", 0.8333, 0.5, 0.2412], ["C", 0.0, 0.8333, 0.2412], ["C", 0.0, 0.3333, 0.2412], ["H", 0.1667, 0.6667, 0.2653], ["H", 0.3333, 0.0, 0.2653], ["H", 0.1667, 0.1667, 0.2653], ["H", 0.3333, 0.5, 0.2653], ["H", 0.5, 0.8333, 0.2653], ["H", 0.5, 0.3333, 0.2653], ["H", 0.6667, 0.6667, 0.2653], ["H", 0.8333, 0.0, 0.2653], ["H", 0.6667, 0.1667, 0.2653], ["H", 0.8333, 0.5, 0.2653], ["H", 0.0, 0.8333, 0.2653], ["H", 0.0, 0.3333, 0.2653], ["O", 0.2073, 0.8575, 0.8333], ["Y", 0.2471, 0.2358, 0.9316], ["Y", 0.0964, 0.6484, 0.8624], ["O", 0.3303, 0.1651, 0.6561], ["Y", 0.7008, 0.5157, 0.929], ["O", 0.2671, 0.3815, 0.8942], ["O", 0.8489, 0.6688, 0.9626], ["B", 0.6531, 0.1938, 0.7969], ["O", 0.4867, 0.991, 0.6567], ["O", 0.179, 0.0479, 0.735], ["O", 0.0237, 0.7224, 0.7247], ["O", 0.4735, 0.1671, 0.7121], ["B", 0.2415, 0.2285, 0.8035], ["Y", 0.9043, 0.5621, 0.6913], ["Y", 0.7398, 0.1578, 0.8685], ["O", 0.9402, 0.9184, 0.7989], ["O", 0.5652, 0.5742, 0.8106], ["Y", 0.2195, 0.0322, 0.8616], ["O", 0.3414, 0.2371, 0.7822], ["O", 0.0303, 0.5145, 0.6528], ["O", 0.9738, 0.432, 0.7591], ["O", 0.9908, 0.9967, 0.9598], ["Y", 0.8805, 0.08, 0.7962], ["Y", 0.3607, 0.8066, 0.9254], ["O", 0.8985, 0.6142, 0.8401], ["O", 0.7522, 0.7517, 0.9139], ["O", 0.7377, 0.325, 0.9055], ["B", 0.8922, 0.0035, 0.8664], ["O", 0.6658, 0.3405, 0.6565], ["O", 0.6638, 0.9964, 0.7151], ["O", 0.1657, 0.5976, 0.6973], ["B", 0.5082, 0.6688, 0.9533], ["O", 0.7876, 0.9417, 0.7547], ["O", 0.5601, 0.4084, 0.8653], ["O", 0.6999, 0.5348, 0.7106], ["Y", 0.6741, 0.1697, 0.6844], ["O", 0.5993, 0.6931, 0.8703], ["O", 0.1308, 0.6408, 0.8056], ["O", 0.1659, 0.0468, 0.9078], ["O", 0.1193, 0.2295, 0.7922], ["B", 0.4081, 0.5523, 0.7323], ["O", 0.2706, 0.3356, 0.6962], ["O", 0.5049, 0.6856, 0.9204], ["O", 0.9009, 0.9024, 0.7029], ["O", 0.0321, 0.4939, 0.9633], ["O", 0.8037, 0.007, 0.8434], ["B", 0.6226, 0.7124, 0.8997], ["B", 0.8652, 0.4364, 0.8938], ["O", 0.3723, 0.6668, 0.9644], ["B", 0.1827, 0.7894, 0.8059], ["O", 0.6688, 0.3481, 0.9635], ["B", 0.2332, 0.4869, 0.8948], ["Y", 0.1727, 0.6647, 0.7466], ["O", 0.2883, 0.5342, 0.7466], ["O", 0.1642, 0.825, 0.6552], ["O", 0.5171, 0.5196, 0.6549], ["Y", 0.8872, 0.4829, 0.8019], ["Y", 0.7806, 0.9853, 0.9333], ["O", 0.9129, 0.5767, 0.9037], ["B", 0.15, 0.2723, 0.6797], ["B", 0.968, 0.0164, 0.684], ["O", 0.4634, 0.1533, 0.8779], ["Y", 0.4462, 0.8095, 0.6895], ["O", 0.8212, 0.1592, 0.9626], ["B", 0.1185, 0.4541, 0.9487], ["B", 0.5027, 0.2955, 0.8839], ["O", 0.6356, 0.8015, 0.9654], ["Y", 0.6004, 0.4776, 0.7713], ["Y", 0.9619, 0.8526, 0.7525], ["O", 0.5545, 0.0592, 0.789], ["O", 0.1595, 0.3592, 0.9621], ["Y", 0.6995, 0.711, 0.6853], ["O", 0.5951, 0.001, 0.9079], ["O", 0.485, 0.9772, 0.9636], ["O", 0.4397, 0.4406, 0.7373], ["O", 0.0327, 0.1573, 0.6953], ["O", 0.8377, 0.6664, 0.6549], ["O", 0.637, 0.8305, 0.655], ["Y", 0.3906, 0.0604, 0.7571], ["O", 0.826, 0.6323, 0.7805], ["O", 0.2676, 0.581, 0.8714], ["Y", 0.7988, 0.7364, 0.8278], ["O", 0.51, 0.5357, 0.9626], ["O", 0.6576, 0.3151, 0.7838], ["O", 0.3555, 0.1654, 0.9634], ["O", 0.4804, 0.3218, 0.9144], ["Y", 0.491, 0.3589, 0.6888], ["Y", 0.5466, 0.1619, 0.9325], ["O", 0.2664, 0.232, 0.834], ["O", 0.1402, 0.3202, 0.6525], ["O", 0.8408, 0.3446, 0.7133], ["O", 0.8506, 0.1798, 0.7489], ["O", 0.9309, 0.3987, 0.872], ["O", 0.2021, 0.8185, 0.8972], ["O", 0.8266, 0.1696, 0.6542], ["O", 0.5002, 0.6651, 0.7142], ["O", 0.7673, 0.2278, 0.8176], ["O", 0.9967, 0.997, 0.6548], ["B", 0.1642, 0.584, 0.6676], ["O", 0.2046, 0.857, 0.7786], ["Y", 0.2483, 0.9838, 0.6911], ["Y", 0.4234, 0.4894, 0.8487], ["Y", 0.2056, 0.2656, 0.7439], ["O", 0.3395, 0.8763, 0.7225], ["O", 0.2987, 0.647, 0.6528], ["O", 0.9617, 0.9267, 0.8637], ["Y", 0.0303, 0.829, 0.9267], ["B", 0.76, 0.0304, 0.7376], ["B", 0.8875, 0.3229, 0.7399], ["O", 0.1785, 0.8252, 0.9612], ["O", 0.893, 0.0842, 0.8914], ["O", 0.167, 0.5122, 0.9204]]}, "definitions": "The barrier for holes is the channel's valence edge less the insulator's, and that for electrons is the insulator's conduction edge less the channel's. By our own rule, the glass's valence edge passes over one filled level for every 20 anions, which in oxides usually puts it 0.2 to 0.7 eV under the highest, and with nitrogen can put it further. Its conduction edge passes over up to as many empty levels that are spread over fewer than ten atoms.", "run_times": ["r²SCAN and HSE06 on the channel's crystal (8 atoms): 8 s on 16 vCPUs (Intel Xeon).", "melt, quench and vibrations of the glass with PET-MAD, 6 runs (110 atoms): 1,364 to 1,529 s each on 4 vCPUs (Intel Xeon).", "r²SCAN relaxation of the glass in the DFT code, 6 runs (110 atoms): 277 to 984 s each on 16 vCPUs (AMD EPYC, Intel Xeon).", "levels of the glass in the DFT code, once with HSE06 and twice with dielectric-dependent PBE0, 6 runs (110 atoms): 266 to 336 s each on 16 vCPUs (AMD EPYC).", "melt and quench of the insulator on the channel with PET-MAD, 10 runs (280 atoms): 741 to 1,425 s each on 16 vCPUs (AMD EPYC).", "r²SCAN relaxation of the stack in the DFT code, 10 runs (376 atoms): 195 to 433 s each on 16 vCPUs (AMD EPYC, Intel Xeon)."]}